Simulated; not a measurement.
{"formula": "InO", "space_group": "I4/mmm", "property": "infrared spectrum", "method": {"name": "r²SCAN, from the harmonic vibrations at Γ and the Born charges", "program": "dft", "known_error": "In our tests of r²SCAN on 200 measured infrared and Raman lines of 41 crystals, half of the frequencies were within 1.6% and nine in ten within 7%, soft ones worst, but no intensity was compared with a measurement."}, "notes": ["The lines are at their harmonic, transverse frequencies. Stability away from Γ wasn't calculated. Intensities are areas, averaged over directions and for a mole of the formula as it's written. A relative one has the largest as 100, and is null where symmetry forbids the line. Brackets give the direction of the field that is absorbed. Only the main shares of the kinetic energy are given. A line with no motion named may still stretch bonds.", "The remaining notes are on the crystal's structure and ground state.", "The gap of an oxide of Zn, Cd, In or tetravalent Sn in r²SCAN is often half the real one."], "values": {"infrared_active_lines": 2, "strongest_line_cm-1": 362, "its_intensity_km_per_mol": 923, "total_intensity_km_per_mol": 1384, "highest_polar_longitudinal_frequency_cm-1": 523, "lines": [{"frequency_cm-1": 136, "symmetry": "Eg", "relative_intensity": null, "raman_active": true, "kinetic_energy": "In 99%"}, {"frequency_cm-1": 241, "symmetry": "A1g", "relative_intensity": null, "raman_active": true, "kinetic_energy": "In 100%"}, {"frequency_cm-1": 299, "symmetry": "B1g", "relative_intensity": null, "raman_active": true, "kinetic_energy": "O 100%"}, {"frequency_cm-1": 355, "symmetry": "A2u (∥ c)", "relative_intensity": 50, "raman_active": false, "kinetic_energy": "O 88%"}, {"frequency_cm-1": 362, "symmetry": "Eu (⊥ c)", "relative_intensity": 100, "raman_active": false, "kinetic_energy": "O 88%", "motion": "stretches In–O"}, {"frequency_cm-1": 529, "symmetry": "Eg", "relative_intensity": null, "raman_active": true, "kinetic_energy": "O 99%", "motion": "stretches In–O"}]}, "structure": {"cell": {"a": 3.914, "c": 9.507}, "sites": [["In", "4e", 0, 0, 0.1458], ["O", "4d", 0, 0.5, 0.25]], "relaxed_in": "r²SCAN", "starting_structure": "a calculated one from the Alexandria database"}, "ground_state": {"method": "r²SCAN", "program": "dft", "energy_above_hull_meV_per_atom": 0, "magnetic_order": "none"}, "notes_on_the_results": {"notes": ["By symmetry, the optical modes are A1g + B1g + 2Eg, seen in Raman spectra alone; and A2u + Eu, seen in infrared spectra alone.", "The Born charges, as means over directions and each element's atoms, are 2.58 for In and −2.58 for O."]}, "run_times": {"this_property": ["r²SCAN DFPT Γ-point phonons, permittivity and Born charges with their ground state (4 atoms, 288 k-points, 3,240-point k-mesh for the field's response in a reduced basis): 73 s on 16 vCPUs (AMD EPYC)."]}}